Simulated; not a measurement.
{"formula": "YTaO4", "space_group": "P2_1/c", "property": "orbital make-up of the electronic states", "method": {"name": "r²SCAN, with Löwdin's projections of the states", "program": "our DFT code", "known_error": "In our tests on 61 crystals, our DFT code and VASP agreed within 0.05 eV on a centre and 1 point on a share nine times in ten, but another choice of orbitals often changes a share by 10 to 60% of itself, and typically moves a centre by 0.1 eV, or by 0.3 for an early metal's d and 0.7 for a metal's p."}, "notes": ["Our DFT code projects the states on free atoms' orbitals, made orthogonal by Löwdin's method, and our own script averages over energy, so counts and shares are approximate.", "A shell's centre is the mean energy of the middle 80% of its filled states, over all its element's atoms, and its marks are the means around their 10% and 90% points. Its count includes its share of the bonds, so a formally empty shell has one too.", "What a shell has below the lowest energy that is counted, as in the 2s bands of N, O and F, is left out, so its count can be short.", "Energies are from the valence-band top, and states are counted down to −12 eV. A shell may have gaps between its marks, so its centre is a mean and needn't be a level. Weight in a distant band can pull a mark far out, and the centre too.", "The shares of the highest filled and the lowest empty state are means over any states that are degenerate with them. Those within 0.3 eV can differ, since a flatter band nearby can outweigh that state.", "The rest of the states lies in shells that aren't named, such as most elements' outer s, or in no orbital, as between the atoms. Most metals' empty p shells aren't projected on, so their neighbours' counts and shares take in part of that weight.", "The d shell of Y is wide enough to take in part of the neighbours' states, so its weight in the filled states can be too high.", "These states are calculated without spin–orbit coupling, which would split Ta 5d.", "The remaining notes are on the crystal's structure and ground state.", "In a wide-gap oxide of Ti, V, Nb, Ta, Mo or W, the gap in r²SCAN is typically 0 to 15% below the measured edge of absorption, by our tests."], "caution": "The crystal's structure or ground state is in some doubt; see the notes after the results.", "values": {"filled_shells": {"Y 4d": {"electrons_per_atom": 1.1, "centre_eV": -2.43, "lower_mark_eV": -4.1, "upper_mark_eV": -0.7}, "Ta 5d": {"electrons_per_atom": 2.3, "centre_eV": -3.48, "lower_mark_eV": -4.6, "upper_mark_eV": -1.6}, "O 2p": {"electrons_per_atom": 4.9, "centre_eV": -1.93, "lower_mark_eV": -4.1, "upper_mark_eV": -0.3}}, "shares_within_0.3_eV_of_the_valence_band_top_percent": {"O 2p": 95, "Y 4d": 2, "Ta 5d": 1, "the rest": 2}, "shares_within_0.3_eV_of_the_conduction_band_bottom_percent": {"Ta 5d": 79, "O 2p": 13, "Y 4d": 4, "the rest": 3}, "shares_of_the_highest_filled_state_percent": {"O 2p": 97, "Y 4d": 1, "the rest": 2}, "shares_of_the_lowest_empty_state_percent": {"Ta 5d": 83, "O 2p": 10, "Y 4d": 4, "the rest": 3}}, "structure": {"cell": {"a": 7.515, "b": 5.311, "c": 7.542, "beta": 98.26}, "sites": [["Y", "4e", 0.146, 0.2218, 0.3897], ["Ta", "4e", 0.336, 0.7295, 0.1856], ["O", "4e", 0.1112, 0.5127, 0.1705], ["O", "4e", 0.1743, 0.0014, 0.1195], ["O", "4e", 0.3317, 0.6278, 0.9365], ["O", "4e", 0.4336, 0.0976, 0.8097]], "relaxed_in": "r²SCAN", "starting_structure": "a calculated one from the Alexandria database"}, "ground_state": {"method": "r²SCAN", "program": "our DFT code", "energy_above_hull_meV_per_atom": 21, "magnetic_order": "none"}, "notes_on_the_results": {"notes": ["The remaining notes are on the crystal's structure and ground state.", "The crystal lies 21 meV per atom above another structure of this formula, a measured one (COD 1535553) in space group P2/c."]}, "run_times": {"this_property": ["Our DFT code, r²SCAN single point with density of states (24 atoms, 80 k-points, 704-point k-mesh for the density of states): 49 s on 16 vCPUs (AMD EPYC)."]}}